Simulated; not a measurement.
{"property": "capture of carriers at a defect's level", "host": "wurtzite AlN", "formula": "AlN", "space_group": "P6_3mc", "defect": "C on a site of N next to Mg on a site of Al", "symbol": "C_N–Mg_Al", "level": "(0/-1)", "series": ["Capture at the levels of C_N–Mg_Al in wurtzite AlN", "Capture at the (0/-1) level of C_N in wurtzite AlN, alone and with a neighbouring defect", "Capture at the (0/-1) level of Mg_Al in wurtzite AlN, alone and with a neighbouring defect"], "method": "Every value is calculated by DFT, and not measured, in our plane-wave PAW DFT code. Each is under its method's name: the screened hybrid HSE06; DD-r²SCAN, which is r²SCAN with a share of 1/ε∞ = 0.236 of unscreened exact exchange; the middle-range hybrid HISS; or plain r²SCAN, whose gap is too narrow. The cell has 160 sites, on r²SCAN's lattice, with one mean-value k-point and smooth cutoffs centred on 480 eV (HSE06 and HISS) and 510 eV (DD-r²SCAN and r²SCAN). Each charge's start came from a search of many sites, shapes and spins in r²SCAN and HSE06, on an earlier build. HSE06 relaxed those starts. To find two states that a downhill path joins, one charge's structure is then given the other charge and relaxed. Each method relaxed both states at those spins, and followed each along the line through the minima, with closed shells kept unpolarised. Lower electronic states were searched for at both minima's structures, and not at the other points. The points take a looser SCF tolerance than the default, which moved a test's energy by under 0.2 meV. Where the carrier leaves its orbital on the defect, the difference of the two curves is extended as a straight line. Levels have Kumagai and Oba's correction (Phys. Rev. B 89, 195205), and count from that method's own band edges. The ions beyond the cell are added, as a second vibration that a point charge displaces, to the relaxation energies, Huang–Rhys factors, light, barriers and cross-sections. Cross-sections follow Alkauskas, Yan and Van de Walle (Phys. Rev. B 90, 075202), on each method's anharmonic curves. All take HSE06's electron–phonon coupling with the bands within 26 meV of the edge, uncorrected for the cell's charge, and a point charge's Sommerfeld factor at HSE06's harmonic mean mass. That analysis is by our own code. There is no spin–orbit coupling, dispersion term, vibrational entropy or narrowing of the gap by vibrations.", "lab_check": {"result": "This kind missed most of the marks that were set before it was compared with measurements. Only its levels passed. The figures are HSE06's, mostly for Si, Ge and GaN, and no gate oxide or silicon nitride was checked.", "levels": "Passed in HSE06 and DD-r²SCAN, and missed in the other two. 55 of 57 were found, and missed by 0.13 eV on average (10% of the gap), and by up to 0.67. DD-r²SCAN's missed by 0.13, HISS's by 0.18 and r²SCAN's by 0.28. Differences within a host missed by 0.14 eV, which is 90% of their mean size, though those over 0.2 eV had the right sign in 93% of pairs. The only three in oxides (Ga₂O₃ and ZnO) were all about 0.4 eV too shallow (34 to 71% of their depth). HSE06's gaps of GaN and AlN are 8% too narrow, and the other hybrids' 5 to 16% too wide. Oxides' gaps may be further off.", "relaxation_energies": "Missed. 20 were too large by 0.17 eV on average (53% of the measured mean), as an offset and not a factor, and the other hybrids' were larger still. In GaN about 0.07 eV of that comes from how the measured ones are defined. Changes within a host were good to 28%, and those over 0.1 eV had the right sign in 96% of pairs. Ten phonon energies were 37% too low, largely as they leave out the ions beyond the cell.", "light": "Missed. All 16 energies were too low, by 0.45 eV on average (17%; DD-r²SCAN's missed by 12% and HISS's by 11%) and by up to 1.3 in ZnO, though changes over 0.2 eV within a host all had the right sign. Ten widths in GaN were within 11% on average, but their order was unreliable.", "cross_sections": "Missed badly. 30 of 44 got a value. The 16 that release under three times their relaxation energy were off by a median factor of 10, and by up to 10⁵. The other 14 were off by a median factor of about 6,000, and by up to 10¹⁰ or more, nearly all too low, as were all 7 at attractive centres.", "barriers": "Missed. The cross-sections' own had a value for only 11, which missed by 0.02 eV on average, or as much as their size. Of the 16 classical barriers on the curves, 8 were under 0.1 eV, and the rest were 0.12 to 2.3 eV. So a high barrier or a small cross-section here doesn't show that the real capture is slow."}, "known_error": "A random sample, of 69 levels of 25 defects, was repeated in HSE06 in a cell about twice as large, at one k-point. In gaps over 2 eV the levels moved by 0.3% of the gap on average, the relaxation energies by 1.5% of their mean and the barriers by 5% of theirs. In narrower gaps those were 1.3%, 7% and 27%, the last mostly in a few cases. Cross-sections typically moved under twofold, but at worst by over 10⁵ (in Ge). By the later, fuller set of those repeats, about one in nine distances between the minima, and one in seven Huang–Rhys factors, moved by 10% or more. Searching 26 crossings in all coordinates changed their barriers by about 20% of their mean, and lowered 5 by over 0.1 eV. In a small cell, VASP's HSE06 repeated 172 sums of the two relaxation energies to 0.3% of their mean in the wider gaps, and to 0.5% in the narrower. In one more it ended in another electronic state, and was 55% higher. A barrier that rests on an extended curve is rough. Searching 61 defects again, with three times the random moves, found a lower state at 7 of their 183 stable charges (4%).", "definitions": "Q is the mass-weighted distance along the straight line from the higher charge's minimum (x = 0) to the lower's (x = 1). A charge's relaxation energy is its energy at the other's structure above its own minimum. Its phonon energy is from the cell's curvature along Q about that minimum, and its Huang–Rhys factor counts the phonons in its relaxation. A barrier on the curves is the least classical energy at which the two states meet, with the carrier at its band's edge. Tunnelling or a crossing off the line can make a real activation energy far lower, and a repulsive centre's field adds to it. Marcus's is (released − λ)²/4λ, for the mean relaxation energy λ, where the two are within twofold. A capture is inverted if it releases more than the final charge's relaxation energy. Light's energies are vertical ones, between the level and that band's edge. They're given where they lie in the gap and both charges keep the carrier on the defect, and don't show that it glows. A width is at half height, for a Gaussian. It takes one vibration along the line for all those in the cell, and so is narrower than they would give wherever soft and stiff ones both take part. A cross-section is for direct capture by many phonons alone, into one final structure, and is the coefficient over √(3kT/m), with the density-of-states mass. It leaves out capture through excited or hydrogen-like states, other vibrations, Auger capture and light, so a real one can be far larger. The carrier is taken to be in its band, though many oxides trap holes by themselves. A host's atom between the sites, with an empty site beside it, has sometimes just swung aside by about 1 Å, with its bonds whole. A small v is a vacancy.", "notes_with_values_in_HSE06_unless_they_name_another_method": ["Some of these results are doubtful; see the notes after them."], "band_gap_eV": {"HSE06": 5.59, "DD-r²SCAN": 6.65, "HISS": 6.62, "r²SCAN": 4.91}, "level_above_valence_band_eV": {"HSE06": 1.27, "DD-r²SCAN": 1.75, "HISS": 1.7, "r²SCAN": 0.79}, "distance_between_the_minima_u½Å": {"HSE06": 1.19, "DD-r²SCAN": 1.23, "HISS": 1.27, "r²SCAN": 1.07}, "longest_move_of_an_atom_Å": {"HSE06": 0.12, "DD-r²SCAN": 0.13, "HISS": 0.13, "r²SCAN": 0.11}, "part_of_each_relaxation_energy_from_ions_beyond_the_cell_eV": 0.2, "states": [{"charge": 0, "net_spin_μB": 2, "structure_in_HSE06": "One C lies on a 4-fold site of N, with 3 Al at 1.95 to 2.03 Å and 1 Mg at 2.24 Å. One Mg lies on a 4-fold site of Al, with 3 N at 1.99 Å and 1 C at 2.24 Å. Those two atoms are 2.24 Å apart.", "relaxation_energy_eV": {"HSE06": 0.67, "DD-r²SCAN": 0.75, "HISS": 0.83, "r²SCAN": 0.53}, "phonon_energy_meV": {"HSE06": 54, "DD-r²SCAN": 55, "HISS": 56, "r²SCAN": 51}, "Huang_Rhys_factor": {"HSE06": 11.0, "DD-r²SCAN": 12.0, "HISS": 13.0, "r²SCAN": 8.2}}, {"charge": -1, "net_spin_μB": 1, "structure_in_HSE06": "One C lies on a 4-fold site of N, with 3 Al at 1.91 Å and 1 Mg at 2.16 Å. One Mg lies on a 4-fold site of Al, with 3 N at 2.01 Å and 1 C at 2.16 Å. Those two atoms are 2.16 Å apart.", "relaxation_energy_eV": {"HSE06": 0.79, "DD-r²SCAN": 0.86, "HISS": 0.92, "r²SCAN": 0.68}, "phonon_energy_meV": {"HSE06": 60, "DD-r²SCAN": 62, "HISS": 63, "r²SCAN": 60}, "Huang_Rhys_factor": {"HSE06": 12.0, "DD-r²SCAN": 13.0, "HISS": 13.0, "r²SCAN": 9.7}}], "electron_capture": {"reaction": "C_N–Mg_Al(0) + e⁻ → C_N–Mg_Al(-1)", "centre": "neutral", "energy_released_eV": {"HSE06": 4.33, "DD-r²SCAN": 4.89, "HISS": 4.92, "r²SCAN": 4.11}, "barrier_on_the_curves_eV": {"HSE06": "over 2.5", "DD-r²SCAN": "over 2.5", "HISS": "over 2.5", "r²SCAN": "over 2.5"}, "Marcus's_barrier_eV": {"HSE06": "over 2.5", "DD-r²SCAN": "over 2.5", "HISS": "over 2.5", "r²SCAN": "over 2.5"}, "emitted_light_eV": {"HSE06": 3.54, "DD-r²SCAN": 4.03, "HISS": 3.99, "r²SCAN": 3.43}, "its_width_at_0_K_eV": {"HSE06": 0.58, "DD-r²SCAN": 0.6, "HISS": 0.61, "r²SCAN": 0.55}, "absorbed_light_that_frees_the_carrier_eV": {"HSE06": 5.0, "DD-r²SCAN": 5.65, "HISS": 5.75, "r²SCAN": 4.64}, "doubts_on_the_cross_section": "In HSE06 the capture releases over three times its relaxation energy, where one vibration gives far too little, and other routes usually take over. The coupling along the line is very weak, as it is where symmetry forbids it, so other vibrations, or a band just past the edge, may carry the capture.", "direct_multiphonon_cross_section_at_300_K_cm²": {"HSE06": "under 1e-24", "DD-r²SCAN": "under 1e-24", "HISS": "under 1e-24", "r²SCAN": "under 1e-24"}, "in_HSE06": {"coupling_eV_per_u½Å": 0.0006, "coupling_taken_at": "C_N–Mg_Al(-1)", "Sommerfeld_factor_at_300_K": 1.0}}, "hole_capture": {"reaction": "C_N–Mg_Al(-1) + h⁺ → C_N–Mg_Al(0)", "centre": "attractive", "energy_released_eV": {"HSE06": 1.27, "DD-r²SCAN": 1.75, "HISS": 1.7, "r²SCAN": 0.79}, "barrier_rests_on_an_extended_curve_in": "HSE06, DD-r²SCAN, HISS and r²SCAN", "barrier_on_the_curves_eV": {"r²SCAN": 0.05}, "Marcus's_barrier_eV": {"HSE06": 0.1, "DD-r²SCAN": 0.28, "HISS": 0.19, "r²SCAN": 0.02}, "emitted_light_eV": {"HSE06": 0.59, "DD-r²SCAN": 1.0, "HISS": 0.87, "r²SCAN": 0.27}, "its_width_at_0_K_eV": {"DD-r²SCAN": 0.52, "HISS": 0.55}, "absorbed_light_that_frees_the_carrier_eV": {"HSE06": 2.06, "DD-r²SCAN": 2.62, "HISS": 2.62, "r²SCAN": 1.47}, "doubts_on_the_cross_section": "The coupling along the line is very weak, as it is where symmetry forbids it, so other vibrations, or a band just past the edge, may carry the capture. An attractive centre often captures much faster through its hydrogen-like states.", "direct_multiphonon_cross_section_at_300_K_cm²": {"HSE06": 6.6e-18, "DD-r²SCAN": 2e-19, "HISS": 1.2e-18, "r²SCAN": 3.9e-17}, "its_range_among_the_hybrids_in_decades": 1.5, "in_HSE06": {"coupling_eV_per_u½Å": 0.0011, "coupling_taken_at": "C_N–Mg_Al(0)", "Sommerfeld_factor_at_300_K": 16.0, "coefficient_at_300_K_cm³_per_s": 6.1e-11, "cross_section_cm²": {"150 K": 1.1e-17, "450 K": 5.9e-18}, "its_activation_energy_near_300_K_eV": -0.01}}, "agreement_between_methods": {"the_level_lies": {"in the gap's lower half": "HSE06, DD-r²SCAN, HISS and r²SCAN"}, "the_lower_barrier_on_the_curves_is": {"the hole's": "HSE06, DD-r²SCAN, HISS and r²SCAN"}, "the_electron's_capture_is": {"inverted": "HSE06, DD-r²SCAN, HISS and r²SCAN"}, "the_hole's_capture_is": {"inverted": "HSE06, DD-r²SCAN, HISS and r²SCAN"}, "range_of_λ_among_the_hybrids_as_percent_of_its_mean": 18}, "atoms_in_HSE06": {"orbital_that_takes_the_carrier": "By Löwdin's projections at x = 0.5 and one k-point, which can make like atoms differ, it has 53% on C1 (mostly p), 6% on Al3 (mostly p), 6% on N5 (mostly p), 6% on N6 (mostly p) and 5% on Al2 (mostly p), and 4% on the half of the atoms that is furthest from the defect.", "bonds_and_near_distances_that_change_most_Å_from_0_to_-1": ["Al3–C1 2.030 → 1.912", "Al2–C1 2.016 → 1.912", "C1–Mg1 2.243 → 2.165", "N7–Al2 1.847 → 1.892", "N8–Al3 1.847 → 1.892", "Al3–N4 1.878 → 1.919"], "columns": "atom | place at x = 0, in Å from the defect's middle | move to x = 1, in Å | moments at x = 0 and 1, in μB | Bader charges likewise", "nearest_atoms": ["C1 | 0.00 -0.03 1.12 | -0.01 0.07 0.04 | 1.09 0.55 | -1.86 -2.43", "Mg1 | 0.00 0.03 -1.12 | 0.00 0.01 0.12 | 0.08 0.08 | 1.68 1.68", "Al1 | -0.01 -1.92 1.58 | 0.01 0.09 -0.02 | 0.06 0.04 | 2.46 2.46", "N1 | 1.67 1.01 -1.56 | 0.00 -0.01 0.00 | 0.04 0.02 | -2.45 -2.46", "N2 | -0.01 -1.91 -1.56 | 0.00 0.01 0.01 | 0.03 0.02 | -2.45 -2.46", "N3 | -1.68 1.01 -1.56 | 0.00 -0.01 0.00 | 0.04 0.02 | -2.44 -2.46", "Al2 | 1.64 1.05 1.58 | -0.03 -0.08 -0.03 | 0.10 0.04 | 2.45 2.46", "Al3 | -1.65 1.05 1.58 | 0.03 -0.07 -0.03 | 0.11 0.04 | 2.45 2.46", "N4 | -1.56 0.95 3.46 | -0.02 0.01 0.02 | 0.06 0.04 | -2.45 -2.47", "N5 | 3.10 0.04 0.96 | 0.05 0.00 0.00 | 0.05 0.00 | -2.45 -2.49", "N6 | -3.11 0.04 0.96 | -0.05 0.00 0.00 | 0.05 0.00 | -2.45 -2.49", "N7 | 1.56 2.79 0.96 | 0.01 -0.02 0.01 | 0.00 0.00 | -2.49 -2.49", "N8 | -1.57 2.79 0.96 | -0.01 -0.01 0.01 | 0.01 0.00 | -2.48 -2.49"]}, "curves_in_HSE06": {"columns": "x | Q in u½Å | the cell's energy in eV above its own minimum, of C_N–Mg_Al(0) | of C_N–Mg_Al(-1). Brackets mark a point that the curve leaves out, as one charge's electrons are changing their state there or before it, and a dash one that wasn't obtained.", "points": ["-2.37 | -2.81 | 2.589 | 5.970", "-1.72 | -2.04 | 1.393 | 4.032", "-1.12 | -1.33 | 0.596 | 2.518", "-0.54 | -0.64 | 0.140 | 1.367", "0.00 | 0.00 | 0.000 | 0.592", "0.25 | 0.30 | 0.030 | 0.336", "0.50 | 0.59 | 0.120 | 0.151", "0.75 | 0.89 | 0.269 | 0.038", "1.00 | 1.19 | 0.474 | 0.000", "1.48 | 1.76 | (0.919) | 0.145", "1.98 | 2.34 | – | 0.606", "2.47 | 2.94 | – | 1.405", "2.99 | 3.55 | – | 2.603"]}, "host_crystal": {"primitive_cell_Å": ["3.1071 0.0000 0.0000", "-1.5536 2.6908 0.0000", "0.0000 0.0000 4.9789"], "supercell_matrix": [[-4, 0, 0], [1, -2, 2], [2, 5, 0]], "nearest_image_Å": 12.4, "means_over_directions_in_r²SCAN": {"optical_permittivity": 4.24, "static_permittivity": 8.23, "mean_longitudinal_optical_phonon_meV": 113}, "masses_of_one_band_and_valley_in_HSE06": {"electron": {"density_of_states": 0.3, "harmonic_mean": 0.3}, "hole": {"density_of_states": 1.6, "harmonic_mean": 0.64}}}, "notes_on_the_results": {"notes_with_values_in_HSE06_unless_they_name_another_method": ["In the search for starts C_N–Mg_Al(0) had another spin within 0.1 eV, so its spin is undecided."]}, "run_times": ["HSE06 relaxation and search for lower electronic states in our DFT code, 3 runs (160 atoms): 17 to 25 s each on one H100.", "HSE06 in our DFT code: both charges' relaxations, the points of both curves, and the searches for lower electronic states (160 atoms): 160 s on one H100.", "HSE06 relaxation of the perfect supercell, and band edges in the primitive cell, in our DFT code (160 atoms): 16 s on one H200.", "HSE06 electron–phonon couplings with the band edges in our DFT code (160 atoms): 102 s on one H100.", "DD-r²SCAN in our DFT code: both charges' relaxations, the points of both curves, and the searches for lower electronic states (160 atoms): 241 s on one H100.", "DD-r²SCAN relaxation of the perfect supercell, and band edges in the primitive cell, in our DFT code (160 atoms): 17 s on one H200.", "HISS in our DFT code: both charges' relaxations, the points of both curves, and the searches for lower electronic states (160 atoms): 229 s on one H100.", "HISS relaxation of the perfect supercell, and band edges in the primitive cell, in our DFT code (160 atoms): 34 s on one H200.", "r²SCAN in our DFT code: both charges' relaxations, the points of both curves, and the searches for lower electronic states (160 atoms): 494 s on 32 vCPUs (Intel Xeon 6975P-C).", "r²SCAN relaxation of the perfect supercell, and band edges in the primitive cell, in our DFT code (160 atoms): 12 s on one H200."]}